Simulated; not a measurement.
{"formula": "PbNiMo2O8", "space_group": "P-3m1", "property": "electric field gradients and quadrupole couplings", "method": {"name": "r²SCAN+U (U = 2.4 eV on Ni and 2.7 eV on Mo)", "program": "our DFT code", "known_error": "In our tests on 74 crystals, none a known magnet or with a U, 83 quadrupole couplings lay typically 10% from the measured ones, but small ones can be far off, and in four salts with nearly degenerate d orbitals Fe's Mössbauer splittings were mostly 1.6 to 3 times too large."}, "notes": ["The gradients are for atoms at rest. Vzz is the tensor's principal value of largest size. A coupling is the size of eQVzz/h, for the isotope's tabulated quadrupole moment Q (Stone, IAEA, INDC(NDS)-0833, 2021). A site's number counts its element's sites in the structure's order.", "Spin–orbit coupling is left out, which can move the gradients at and beside Pb. In our tests it moved some heavy elements' by next to nothing, and Bi's in Bi₂Se₃ by over half.", "The gradient at Ni is less sure than the known error says. In our repeats of gradients over 0.3 × 10²¹ V/m² that passed our other checks, our DFT code's and VASP's sizes differed by over a quarter at 17 of 48 sites of Ni and 12 of 44 of Ir, against 4% of all others.", "We haven't compared a gradient at Pb with measurement, so the known error doesn't cover it.", "The gradients are those of the magnetic state, whose order, uneven filling of the orbitals or slight distortion can give a site a gradient or an asymmetry that the structure's symmetry forbids. Where it makes a site's atoms differ, the largest is given. An NQR line leaves out the hyperfine field of that order, which would split it.", "The remaining notes are on the crystal's structure and ground state.", "In our tests on oxides of divalent Mn or Ni, the gap in r²SCAN with a U was mostly too narrow, by up to 1.8 eV.", "With spin–orbit coupling a gap in r²SCAN+U is usually too narrow, so it needn't be nearer the real one than the gap without.", "r²SCAN+U can choose the wrong magnetic order, or give one to a crystal that really has none."], "caution": "The crystal's structure or ground state is in some doubt; see the notes after the results.", "values": {"sites": {"Pb": {"Vzz_1e21_V_per_m2": -26.0, "asymmetry": 0.0}, "Ni": {"Vzz_1e21_V_per_m2": 0.062, "asymmetry": 0.0, "isotope": "61Ni", "quadrupole_coupling_size_MHz": 0.243, "highest_NQR_line_MHz": 0.121}, "Mo": {"Vzz_1e21_V_per_m2": 6.34, "asymmetry": 0.0, "isotope": "95Mo", "quadrupole_coupling_size_MHz": 3.38, "highest_NQR_line_MHz": 1.01}, "O1": {"Vzz_1e21_V_per_m2": 0.63, "asymmetry": 0.0, "Vzz_axis": "along c (towards a neighbouring Mo)", "isotope": "17O", "quadrupole_coupling_size_MHz": 0.391, "highest_NQR_line_MHz": 0.117}, "O2": {"Vzz_1e21_V_per_m2": 3.4, "asymmetry": 0.61, "Vzz_axis": "towards a neighbouring Mo", "isotope": "17O", "quadrupole_coupling_size_MHz": 2.11, "highest_NQR_line_MHz": 0.594}}}, "structure": {"cell": {"a": 5.724, "c": 6.632}, "sites": [["Pb", "1a", 0, 0, 0], ["Ni", "1b", 0, 0, 0.5], ["Mo", "2d", "1/3", "2/3", 0.2326], ["O", "2d", "1/3", "2/3", 0.9709], ["O", "6i", 0.1616, 0.8384, 0.3105]], "relaxed_in": "r²SCAN+U (U = 2.4 eV on Ni and 2.7 eV on Mo)", "starting_structure": "a calculated one from the Alexandria database"}, "ground_state": {"method": "r²SCAN+U", "program": "our DFT code", "energy_above_hull_meV_per_atom": 53, "magnetic_order": "ferromagnetic", "kind_of_order_is_decided_in_this_method": false}, "notes_on_the_results": {"notes": ["By Löwdin's projections, O1's p orbital along the axis of Vzz holds 1.54 electrons, and the two across it 1.61 each on average; O2's p orbital along the axis of Vzz holds 1.57 electrons, and the two across it 1.67 each on average. These counts move charge from anions to cations, so they compare only between sites with like neighbours, and to about 0.03 electron. In our tests an imbalance of under 0.2 electron followed the gradient poorly.", "The remaining notes are on the crystal's structure and ground state.", "The magnetic order is undecided, since the lowest states are too close to rank with confidence.", "The gap depends on the order: in r²SCAN+U and on the same k-points, another state, with opposed spins and no net moment, has a gap that is 0.09 eV wider."]}, "run_times": {"this_property": ["Our DFT code, r²SCAN+U single point with electric field gradients (12 atoms, 288 k-points, spin-polarised): 42 s on 4 vCPUs (Intel Xeon).", "Our DFT code, r²SCAN+U single point (12 atoms, 288 k-points, spin-polarised): 63 s on 4 vCPUs (Intel Xeon).", "Together these used 7.0 vCPU-minutes."]}}